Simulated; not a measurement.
{"formula": "Er5Au2Bi", "space_group": "I4/mcm", "property": "plasma frequency and Fermi velocity", "method": {"name": "r²SCAN", "program": "Our DFT code and BoltzTraP2 26.3.1", "known_error": "In our tests on 28 metals, its plasma frequencies missed the measured ones by 13% in the median and were mostly too high, most of all in the magnets Fe and FeSn, at 1.7 and 2.6 times the measured."}, "notes": ["BoltzTraP2 interpolated the bands from 2266 irreducible k-points. The sums over the Fermi surface are at 300 K, without spin–orbit coupling. The plasma frequency is Drude's, unscreened. All electrons are taken to have one mean free path λ, which isn't calculated. Correlations that make electrons heavier are left out.", "The remaining notes are on the crystal's structure and ground state.", "Er is calculated as trivalent, with its 4f electrons held in the core, so their moment and levels are left out. Its PAW file is pslibrary's, regenerated with an added f projector that was set by agreement with VASP.", "The ground state's values with spin–orbit coupling are our DFT code's without it, plus the changes that VASP finds in r²SCAN, since our DFT code can't add it with our PAW files that hold 4f electrons in the core."], "structure": {"cell": {"a": 8.022, "c": 12.921}, "sites": [["Er", "4c", 0, 0, 0], ["Er", "16l", 0.154, 0.654, 0.1395], ["Au", "8h", 0.3615, 0.8615, 0], ["Bi", "4a", 0, 0, 0.25]], "relaxed_in": "r²SCAN", "starting_structure": "a calculated one from the Materials Project"}, "values": {"plasma_frequency_eV": 2.18, "rms_fermi_velocity_1e5_m_per_s": 2.42, "resistivity_times_mean_free_path_1e-16_ohm_m2": 27.5, "lowest_plasma_frequency_eV": 1.95, "highest_plasma_frequency_eV": 2.58, "resistivity_times_mean_free_path_along_best_axis_1e-16_ohm_m2": 21.5, "resistivity_times_mean_free_path_along_worst_axis_1e-16_ohm_m2": 31.9}, "ground_state": {"method": "r²SCAN", "program": "our DFT code", "energy_above_hull_meV_per_atom": 12, "magnetic_order_without_4f_moments": "none"}, "notes_on_the_results": {"notes": ["The plasma frequency is 1.95 eV in the ab plane and 2.58 along c, with a root mean square of 2.18. On their own k-mesh, these sums have 0.81 states per eV and atom at the Fermi level.", "The resistivity times λ is 31.9 × 10⁻¹⁶ Ω m² in the ab plane and 21.5 along c, with a harmonic mean of 27.5."]}, "run_times": {"this_property": ["Our DFT code, r²SCAN single point with band energies, 12 runs (16 atoms, 5×5×5 k-mesh): from 14 s (bands at 27 k-points) to 96 s (bands at 1,133 k-points) on 16 vCPUs (AMD EPYC), summing to 9.5 min.", "BoltzTraP2, band interpolation and Boltzmann transport, 6 runs (16 atoms): from 3 s (8 bands, 27 irreducible k-points) to 34 s (10 bands, 2,266 irreducible k-points) on 4 vCPUs (Intel Xeon), summing to 55 s.", "Together these used 2.6 vCPU-hours."]}}